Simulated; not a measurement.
{"formula": "Ca4Ir7As6", "space_group": "Im-3m", "property": "optical response and colour of a metal", "method": {"name": "r²SCAN", "program": "dft", "known_error": "In our tests on 21 metals, its reflectance near 633 nm missed the measured one by 4 percentage points in the median, but by 19 to 28 in copper, TiN and AuAl₂, and in an earlier test by 38 in VN."}, "notes": ["The spectrum is that of independent particles, without local fields or spin–orbit coupling. The free electrons' damping isn't calculated, but taken as 0.1 eV. The transitions between bands are smeared by 0.1 eV, and their lifetimes, which would smooth peaks and dips, are left out.", "A reflectance is a flat surface's at normal incidence, and the colour is that of its mirror reflection in daylight. They and ε are means over polarisations. The film is free-standing and has that mean ε, and the sunlight is AM1.5G. The sphere is far smaller than the wavelength, and a value for a range is a mean over photon energy. The dip is the lowest clear local minimum from 390 to 750 nm, and its place is only rough.", "The lowest plasmon is taken as the first energy at which ε₁ rises through zero with an ε₂ under 2, or under 5 if that zero is sharp. The strongest peak of energy loss can lie far higher. Over 8 eV ε₁ often grazes zero, so the plasmon can be many eV wide, and another zero could have counted. Its energy hasn't been tested against measurement."], "structure": {"cell": {"a": 8.341}, "sites": [["Ca", "8c", 0.25, 0.25, 0.25], ["Ir", "2a", 0, 0, 0], ["Ir", "12d", 0.25, 0, 0.5], ["As", "12e", 0.3213, 0, 0]], "relaxed_in": "r²SCAN", "starting_structure": "a guess, made by putting other elements into another crystal's structure, and relaxing or resizing it with learned potentials"}, "values": {"unscreened_plasma_energy_of_free_electrons_eV": 2.12, "lowest_plasmon_eV": 17.6, "interband_onset_eV": null, "reflectance_percent": {"450 nm": 51, "550 nm": 47, "633 nm": 50, "650 nm": 51}, "permittivity_at_633_nm": {"ε1": 4.3, "ε2": 19}, "dip_in_reflectance": {"wavelength_nm": 500, "reflectance_percent": 41}, "interband_ε2": {"0.5 eV": 40, "0.75 eV": 25, "1 eV": 20, "1.25 eV": 16, "1.5 eV": 23, "2 eV": 18, "3 eV": 15, "5 eV": 9.6}, "colour_CIELAB": {"L*": 74, "a*": 6, "b*": -2, "C*": 7}, "sunlight_absorbed_by_an_opaque_piece_percent": 50, "daylight_through_a_10_nm_film_percent": 27, "absorption_of_a_small_sphere_in_water_um2_per_um3": {"400 to 700 nm": 12, "700 to 1350 nm": 4.5}, "mean_interband_ε2_from_800_to_2500_nm": 23}, "ground_state": {"method": "r²SCAN", "program": "dft", "energy_above_hull_meV_per_atom": 8, "magnetic_order": "none"}, "notes_on_the_results": {"notes": ["The mean ε₁ first rises through zero at 0.69 eV, but with an ε₂ of 30 that is too damped to count as a plasmon. The lowest zero that is sharp, or has little loss, is the plasmon at 17.60 eV.", "Up to 8 eV, the mean ε₂ of the transitions between bands has local peaks of 23 at 1.7 eV and 22 at 2.8 eV. It is already over 1 at 0.3 eV, the lowest energy that is looked at, so no onset is given. A clear window, in which it stays under 1 just above the plasmon, is looked for only where the plasmon lies under 5 eV.", "Between 0.5 and 5 eV, a small sphere of it in water absorbs with its most prominent peak at 2.36 eV, where its cross-section for each volume is 14 μm² per μm³ and ε is 4.3 + 14i. By 5 eV that cross-section has risen further, to 39. The sphere's plasmon needs ε₁ near −3.5 and a small ε₂."]}, "run_times": {"this_property": ["r²SCAN single point with independent-particle optics (17 atoms, 6×6×6 k-mesh, 266 bands, k·p interpolation between the k-points): 1.7 min on 4 vCPUs (AMD EPYC)."]}}